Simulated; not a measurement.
{"formula": "MgVP2O7", "space_group": "C2", "property": "Bader charges", "method": {"name": "r²SCAN+U (U = 1 eV on V), with Bader's analysis of the density", "program": "our DFT code", "known_error": "In our tests on over 100 crystals, our DFT code's and VASP's mean charges of an element differed by 0.01 e in the median, and by about 0.3 e at most, in perchlorates, where our DFT code's match a calculation with all the electrons."}, "notes": ["Sites are numbered by element in the order of the structure's list, and are given only where an element's atoms differ by 0.05 e or more.", "A Bader charge is not an oxidation state: in a salt it's usually smaller, and in an alloy it also counts how the atoms share the space.", "Our own script averages the atoms' charges, and gives any maximum of the density on a bond between two like atoms of a non-metal or metalloid to those atoms.", "The remaining notes are on the crystal's structure and ground state.", "In our tests on oxides, the gap in r²SCAN with a U missed measured ones by 0.5 eV on average, and was about as often too wide as too narrow.", "r²SCAN+U can choose the wrong magnetic order, or give one to a crystal that really has none."], "caution": "The crystal's structure or ground state is in some doubt; see the notes after the results.", "values": {"mean_charges_e": {"Mg": 1.79, "V": 1.59, "P": 3.91, "O": -1.6}, "charges_of_unlike_sites_e": {"O1": -1.65, "O2": -1.59, "O3": -1.59, "O4": -1.59}, "mean_basin_volumes_Å3": {"Mg": 4.9, "V": 11.0, "P": 2.6, "O": 14.2}}, "structure": {"cell": {"a": 6.501, "b": 8.413, "c": 4.5, "beta": 102.06}, "sites": [["Mg", "2a", 0, 0, 0], ["V", "2a", 0, 0.3747, 0], ["P", "4c", 0.2202, 0.6866, 0.4085], ["O", "2b", 0, 0.6782, 0.5], ["O", "4c", 0.1249, 0.1854, 0.2869], ["O", "4c", 0.223, 0.8391, 0.2255], ["O", "4c", 0.2371, 0.5378, 0.2231]], "relaxed_in": "r²SCAN+U (U = 1 eV on V)", "starting_structure": "a calculated one from the Open Quantum Materials Database"}, "ground_state": {"method": "r²SCAN+U", "program": "our DFT code", "energy_above_hull_meV_per_atom": 19, "magnetic_order": "antiferromagnetic"}, "notes_on_the_results": {"notes": ["The remaining notes are on the crystal's structure and ground state.", "Another structure of this formula, one from the Materials Project in space group P2_1/c, lies 10 meV per atom below the crystal."]}, "run_times": {"this_property": ["Our DFT code, r²SCAN+U single point with Bader charges (22 atoms, 180 k-points, spin-polarised): 40 s on 16 vCPUs (AMD EPYC)."]}}